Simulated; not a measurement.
{"formula": "Pr2Ru2O7", "space_group": "Fd-3m", "property": "Bader charges", "method": {"name": "r²SCAN, with Bader's analysis of the density", "program": "our DFT code", "known_error": "In our tests on ten compounds of lanthanides with 4f in the core, our DFT code's charge on the lanthanide was 0.03 to 0.08 e higher than VASP's, and no other element's differed by more."}, "notes": ["Sites are numbered by element in the order of the structure's list, and are given only where an element's atoms differ by 0.05 e or more.", "A Bader charge is not an oxidation state: in a salt it's usually smaller, and in an alloy it also counts how the atoms share the space.", "Our own script averages the atoms' charges, and gives any maximum of the density on a bond between two like atoms of a non-metal or metalloid to those atoms.", "The remaining notes are on the crystal's structure and ground state.", "Pr is calculated as trivalent, with its 4f electrons held in the core, so their moment and levels are left out. Its PAW file is pslibrary's, regenerated with an added f projector that was set by agreement with VASP.", "Pr's filled 4f level can really lie above the anions' bands, and narrow the gap greatly.", "r²SCAN can choose the wrong magnetic order, or give one to a crystal that really has none."], "caution": "The crystal's structure or ground state is in some doubt; see the notes after the results.", "structure": {"origin_choice": 2, "cell": {"a": 10.439}, "sites": [["Pr", "16c", 0, 0, 0], ["Ru", "16d", 0.5, 0.5, 0.5], ["O", "8a", 0.125, 0.125, 0.125], ["O", "48f", 0.4207, 0.125, 0.125]], "relaxed_in": "r²SCAN", "starting_structure": "a calculated one from the Materials Project"}, "values": {"mean_charges_e": {"Pr": 2.23, "Ru": 1.88, "O": -1.18}, "charges_of_unlike_sites_e": {"O1": -1.42, "O2": -1.14}, "mean_basin_volumes_Å3": {"Pr": 16.3, "Ru": 11.3, "O": 12.4}}, "ground_state": {"method": "r²SCAN", "program": "our DFT code", "energy_above_hull_meV_per_atom": 12, "magnetic_order_without_4f_moments": "antiferromagnetic", "kind_of_order_is_decided_in_this_method": false}, "notes_on_the_results": {"notes": ["The remaining notes are on the crystal's structure and ground state.", "The magnetic order is undecided, since the states that were compared may fill their orbitals differently.", "In its magnetic order, a distortion shifts atoms by up to 0.02 Å, which is averaged out in the structure that is given.", "Without a U, the gap in r²SCAN of a compound with moments on an open d shell can be several times too narrow.", "The ground state leaves out spin–orbit coupling, which is strong on Ru, and can change or remove the moments, and with them the order and any gap."]}, "run_times": {"this_property": ["Our DFT code, r²SCAN single point with Bader charges (44 atoms, 64 k-points, spin-polarised): 52 s on 16 vCPUs (AMD EPYC)."]}}